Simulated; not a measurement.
{"formula": "ThCu2Sn2", "space_group": "P4/nmm", "property": "Seebeck coefficient against doping and temperature", "of": {"carriers": "electrons"}, "method": {"name": "Boltzmann equation at a constant relaxation time, on r²SCAN's bands with spin–orbit coupling", "program": "The DFT code and BoltzTraP2 26.3.1", "known_error": "In our tests on six undoped semimetals at 300 K, it had the wrong sign in four, and missed the measured coefficients by 9 to 177 μV/K. In later tests with the DFT code on ScAs and WSi₂, whose bands overlap by over 1 eV, it had the right signs, and missed their small coefficients by up to 7 μV/K. Our only test on a doped crystal whose bands overlap by over 0.1 eV in r²SCAN was Cu₃SbSe₄, which is really a semiconductor, and there it missed measured coefficients by up to 340 μV/K."}, "notes": ["BoltzTraP2 interpolated the bands from 673 k-points that symmetry leaves distinct, and misses further points near the edges by about 13 meV.", "Each mass is that of one parabolic band with as many electrons and the same conductivity or Seebeck coefficient. Those are of the electrons alone, and count the undoped crystal's own among them.", "The values without an axis are for grains of all orientations side by side.", "While one sign of carrier conducts, the coefficient depends on how the relaxation time changes with energy, and not on its length. The second set of values has scattering in proportion to the density of states, which in doped crystals missed measurements by more, nearly always falling short, and sometimes had the wrong sign. Among undoped semimetals it had the measured sign in CoSi, NbP, NbAs, TaAs and ScAs, but on r²SCAN's bands not in Fe₂VAl.", "Doping only moves the Fermi level in the static crystal's bands, which is crude at 10²¹ per cm³. Phonon drag and polarons are left out, and whether the crystal can be so doped or so heated isn't calculated.", "The remaining notes are on the crystal's structure and ground state.", "r²SCAN puts grey tin, the reference for Sn, about 0.1 eV per atom too far below white tin, the metal (against the real difference in Mehl et al., arXiv:2010.07168). So a metal's formation energy can be about 0.1 eV too high for each Sn atom, as our fit to measured intermetallics also finds, with a wide scatter. That changes its energy above the hull only where elemental Sn is a competing phase."], "caution": "Some of these results are doubtful; see the notes after them.", "values": {"seebeck_coefficient_microvolt_per_K": null}, "structure": {"origin_choice": 2, "cell": {"a": 4.439, "c": 10.545}, "sites": [["Th", "2c", 0.25, 0.25, 0.2394], ["Cu", "2a", 0.75, 0.25, 0], ["Cu", "2c", 0.25, 0.25, 0.6356], ["Sn", "2b", 0.75, 0.25, 0.5], ["Sn", "2c", 0.25, 0.25, 0.872]], "relaxed_in": "r²SCAN", "starting_structure": "a calculated one from the Materials Project"}, "ground_state": {"method": "r²SCAN", "program": "dft", "energy_above_hull_meV_per_atom": 12, "magnetic_order": "none"}, "notes_on_the_results": {"notes": ["The interpolation misses further points near the edges by about 13 meV, which is more than our check allows. So the figures are only a guide, and aren't counted as this crystal's values.", "The undoped crystal's own electrons and holes change the coefficient by 10 μV/K or more up to 10²¹ per cm³ at 300 K, up to 10²¹ at 600 K and up to 10²¹ at 900 K, and the second set's often at heavier doping and lower temperature too. Those values hang on the overlap, and on giving electrons and holes the same relaxation time. r²SCAN can close a real gap.", "The bands have an overlap of 0.62 eV, against an overlap of 0.69 eV without spin–orbit coupling. A narrow gap or an overlap can change much with the method, and these results with it. r²SCAN puts empty f bands too low and filled ones too high, so these results would be unreliable if the narrow f bands of Th lay near a band edge, which this calculation doesn't tell.", "Within 0.3 eV of their bottom, the conduction bands have minima at a point near k = (0.45, 0, 0.5) (4 valleys), at a point near k = (0.29, 0.07, 0.5) (8 valleys, 0.03 eV higher), at a point near k = (0.42, 0.05, 0) (8 valleys, 0.11 eV higher), at a point near k = (0.11, 0.11, 0) (4 valleys, 0.14 eV higher) and further off at other points. Here k is in the reciprocal axes of the conventional cell. Valleys with a barrier of under 15 meV between them count as one.", "If the real crystal has a gap, even HSE06 may leave it too narrow or closed, since the structure was relaxed without one, which can move the bonds that set it.", "The undoped values hang on the overlap, and the coefficient above all on the assumption that electrons and holes have the same relaxation time.", "The highest power factor is sought among the dopings of 10¹⁷ to 10²¹ per cm³ that give the coefficient the carriers' own sign, and leave the Fermi level within 0.5 eV of the overlap. At 300, 600 and 900 K its coefficient is under 100 μV/K in size, so the carriers' own conduction of heat would leave a poor thermoelectric.", "The remaining notes are on the crystal's structure and ground state.", "Learned potentials relaxed some other structures of this formula and put them higher, and DFT didn't calculate them, so one may still be lower."]}, "run_times": {"this_property": ["r²SCAN+SOC single point with band energies, 6 runs (10 atoms, 256 k-points): from 24 s (bands at 30 k-points) to 55 s (bands at 133 k-points) on 16 vCPUs (AMD EPYC), summing to 4.7 min.", "BoltzTraP2, band interpolation and Boltzmann transport (10 atoms, 15 bands, 673 irreducible k-points): 15 s on 4 vCPUs (Intel Xeon).", "BoltzTraP2, band interpolation and search for valleys (10 atoms, 15 bands, 673 irreducible k-points): 13 s on 4 vCPUs (AMD EPYC).", "Together these used 77 vCPU-minutes."]}}